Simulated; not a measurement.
{"formula": "ScHfRhZn", "space_group": "P4mm", "property": "electric field gradients and quadrupole couplings", "method": {"name": "r²SCAN", "program": "dft", "known_error": "In our tests on 74 crystals, 83 quadrupole couplings of various elements lay typically 10% from the measured ones, and within 25% four times in five, though small ones can be far off."}, "notes": ["The gradients are for atoms at rest. Vzz is the tensor's principal value of largest size. A coupling is the size of eQVzz/h, for the isotope's tabulated quadrupole moment Q (Stone, IAEA, INDC(NDS)-0833, 2021).", "Spin–orbit coupling is left out, which can move the gradients at and beside Hf. In our tests it moved some heavy elements' by next to nothing, and Bi's in Bi₂Se₃ by over half."], "caution": "Some of these results are doubtful; see the notes after them.", "structure": {"cell": {"a": 3.259, "c": 6.611}, "sites": [["Sc", "1a", 0, 0, 0], ["Hf", "1a", 0, 0, 0.4879], ["Rh", "1b", 0.5, 0.5, 0.2557], ["Zn", "1b", 0.5, 0.5, 0.742]], "relaxed_in": "r²SCAN", "starting_structure": "a calculated one from the Alexandria database"}, "values": {"sites": {"Sc": {"Vzz_1e21_V_per_m2": -0.76, "asymmetry": 0.0, "Vzz_axis": "along c", "isotope": "45Sc", "quadrupole_coupling_size_MHz": 4.02, "highest_NQR_line_MHz": 0.861}, "Hf": {"Vzz_1e21_V_per_m2": 4.31, "asymmetry": 0.0, "isotope": "177Hf", "quadrupole_coupling_size_MHz": 351, "highest_NQR_line_MHz": 75.2}, "Rh": {"Vzz_1e21_V_per_m2": -3.73, "asymmetry": 0.0}, "Zn": {"Vzz_1e21_V_per_m2": 2.46, "asymmetry": 0.0, "isotope": "67Zn", "quadrupole_coupling_size_MHz": 7.25, "highest_NQR_line_MHz": 2.18}}}, "ground_state": {"method": "r²SCAN", "program": "dft", "energy_above_hull_meV_per_atom": 33, "magnetic_order": "none"}, "notes_on_the_results": {"notes": ["At Hf, Rh and Zn, a coarser mesh of k-points may change the gradient by up to a quarter, or by 0.04 × 10²¹ V/m² where it is small."]}, "run_times": {"this_property": ["r²SCAN single point with electric field gradients (4 atoms, 13,824 k-points): 25 s on 16 vCPUs (AMD EPYC).", "r²SCAN single point with electric field gradients (4 atoms, 5,776 k-points): 43 s on 4 vCPUs (AMD EPYC).", "Together these used 9.5 vCPU-minutes."]}}